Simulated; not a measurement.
{"formula": "TeO3", "space_group": "R-3c", "property": "point defect", "of": {"defect": "S on O's site"}, "method": {"name": "HSE06 supercell at one k-point, with the atoms held where r²SCAN left them after a search in PBEsol, and corrected for its size", "program": "VASP 6.6.1, with our DFT code for the band gap and the permittivities, and pydefect 0.10.1 for the correction", "known_error": "This sort of defect wasn't checked systematically, but donors' levels deeper than 0.1 eV were 0.3 eV from measured ones on average, and anion vacancies' 0.5 eV."}, "notes": ["Charges from +4 to −2 were calculated, in a supercell of 64 atoms whose images lie 9.9 Å apart. There, at one mean-value k-point, away from Γ, VASP relaxed 21 defect structures with PBEsol, and then, with r²SCAN, the best at each charge that the defect held. A relaxation stops, often at its first step in the second functional, once it is predicted to gain under 4 meV more in the first or 8 meV in the second, and that gain is counted. One that runs out of steps may have up to 50 meV left. The size correction (after Kumagai and Oba) uses a static permittivity of 11.6 to 14.7 by axis.", "The remaining notes are on the crystal's structure and ground state.", "The gap in r²SCAN is typically 20 to 30% too narrow, by our tests."], "caution": "Some of these results are doubtful; see the notes after them.", "values": {"host_band_gap_eV": 2.93, "stable_charges": null, "transition_levels": [{"charges": "+4/+3", "above_valence_band_eV": 0.36, "below_conduction_band_eV": 2.57}, {"charges": "+3/+2", "above_valence_band_eV": 1.34, "below_conduction_band_eV": 1.59}, {"charges": "+2/0", "above_valence_band_eV": null, "below_conduction_band_eV": null}]}, "structure": {"cell": {"a": 4.945, "c": 13.079}, "sites": [["Te", "6b", 0, 0, 0], ["O", "18e", 0.3644, 0, 0.25]], "relaxed_in": "r²SCAN", "starting_structure": "a measured one from the Crystallography Open Database"}, "ground_state": {"method": "r²SCAN", "program": "our DFT code", "energy_above_hull_meV_per_atom": 0, "magnetic_order": "none"}, "notes_on_the_results": {"notes": ["VASP then ran HSE06 on five of the defect's structures and on the perfect cell, with the atoms held. Those are the states that were stable in r²SCAN or might become so, and the hybrid hasn't tested any other charge. The valence-band top is the perfect cell's highest level, moved by r²SCAN's step from its k-point to the true top, and the gap of 2.9 eV is HSE06's by our DFT code. These values leave out spin–orbit coupling, which hardly changes the ground state's gap.", "As the Fermi level rises through the gap, the defect's charge seems to go from +4 to +3, then +2, then 0. (+4/+3) lies 0.36 eV above the valence-band top and 2.57 eV below the conduction-band bottom. (+3/+2) lies 1.34 eV above the valence-band top and 1.59 eV below the conduction-band bottom. (+2/0) isn't settled: at a charge of +1, its electron might trap itself in so polar a crystal, and no distortion that would trap it was calculated. Whatever that state's energy, the charges +2 and 0 cross 2.74 eV above the valence-band top and 0.19 eV below the conduction-band bottom. The charge of 0 may not be stable at all, since the state at a charge of +1 may lie lower. No negative state was found to be stable in the gap.", "Counting from the valence-band top, the study from r²SCAN's energies, in the same gap, has (+4/+3) at 0.60 eV; (+3/+2) at 1.56 eV; (+2/0) at 2.47 eV.", "At a charge of 0, it has 2 Te at 2.29 Å and 6 O at 2.70 to 2.78 Å, where O had 2 Te at 1.92 Å and 4 O at 2.69 to 2.84 Å, and lies 0.6 Å off the site. At a charge of +2, it has 3 O at 1.56 to 1.61 Å, where O had 2 Te at 1.92 Å, and lies 2.3 Å off the site. At a charge of +3, with one unpaired electron and 68% of the atoms' spin on two O and one Te, it has 3 O at 1.59 Å, where O had 2 Te at 1.92 Å, and lies 2.3 Å off the site. At a charge of +4, it has 3 O at 1.51 to 1.67 Å, where O had 2 Te at 1.92 Å, and lies 2.2 Å off the site.", "At a charge of +2, HSE06 leaves a force of 1.1 eV/Å, net of any in the perfect cell, on an atom, so that state might gain up to some tenths of an eV by relaxing.", "These further numbers aren't settled. By HSE06's own states, at +4, +3, +2, +1 and 0, (+2/+1) lies 0.47 eV inside the conduction band.", "No charge more positive than +4 was calculated, though it may reach one, so a level may be missing. At a charge of +2, +3 and +4 it has moved so far that it is really an interstitial beside a vacancy. An electron that might trap itself beside it wasn't sought. Only the nearest neighbours are listed, so longer bonds may be left out.", "In the study in r²SCAN, the last hole at a charge of +4 is bound hardly more deeply, if at all, than one that traps itself in the perfect crystal, which gains 0.48 eV with its self-interaction avoided. So it may belong or pass to the host, and that charge may not be stable. HSE06 often makes so wide a gap too narrow, by a few tenths of an eV or, in the widest, by over 2 eV, so levels may lie further from one edge or both than is given, and one just inside the true gap may be missed."]}, "run_times": {"this_property": ["Our DFT code, r²SCAN single point (8 atoms, 100 k-points): 5 s on 4 vCPUs (AMD EPYC).", "Our DFT code, HSE06 single point with band energies (8 atoms, 100 k-points, bands at 2 k-points): 22 s on 16 vCPUs (AMD EPYC).", "Our DFT code, r²SCAN single point with band energies (8 atoms, 6×6×6 k-mesh, bands at 4 k-points): 5 s on 4 vCPUs (AMD EPYC).", "Our DFT code, r²SCAN DFPT Γ-point phonons, permittivity and Born charges with their ground state (8 atoms, 196 k-points, 196-point k-mesh for the density and further k-points of its own for the field's response): 22 s on 16 vCPUs (AMD EPYC).", "pydefect, finite-size charge corrections, 27 runs: 2 to 3 s each on 4 vCPUs (AMD EPYC), summing to 61 s.", "Its runs, timed or not, include those on the perfect crystal, and the semilocal search for the defect's structures."]}}